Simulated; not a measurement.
{"formula": "Li2In2Se3S", "space_group": "C2", "property": "band gap", "method": {"name": "HSE06, without phonons or spin–orbit coupling, but for the values that name the coupling", "program": "dft", "known_error": "In our tests on 150 semiconductors to which it gave 1 to 4 eV, HSE06 missed the measured gap by 0.3 eV on average, and was up to about 1 eV too narrow in ionic ones."}, "notes": ["In our tests on 16 gaps under 4 eV, HSE06 with the coupling was 0.2 eV narrower than measured on average, and it can be 1 eV narrower in an ionic crystal."], "values": {"band_gap_eV": 2.71, "gap_type": "direct", "valence_top_at": "Γ", "conduction_bottom_at": "Γ", "least_direct_gap_eV": 2.71, "band_gap_with_spin_orbit_eV": 2.64}, "structure": {"cell": {"a": 12.918, "b": 5.915, "c": 5.842, "beta": 116.61}, "sites": [["Li", "4c", 0.1182, 0, 0.8547], ["In", "4c", 0.1244, 0.4846, 0.3784], ["Se", "2a", 0, 0.7473, 0], ["Se", "4c", 0.2502, 0.7377, 0.7648], ["S", "2b", 0, 0.2412, 0.5]], "relaxed_in": "r²SCAN+rVV10", "starting_structure": "a calculated one from the Open Quantum Materials Database"}, "ground_state": {"method": "r²SCAN+rVV10", "program": "dft", "energy_above_hull_meV_per_atom": 2, "band_gap_eV": 2.2, "magnetic_order": "none"}, "notes_on_the_results": {"notes": ["The gap with spin–orbit coupling is HSE06's, less the 0.07 eV that the coupling takes from the gap in r²SCAN on this structure."]}, "run_times": {"this_property": ["HSE06 single point with band energies (8 atoms, 48 k-points, bands at 2 k-points): 11 s on 16 vCPUs (AMD EPYC).", "r²SCAN single point, 2 runs (8 atoms): 18 s (48 k-points) and 29 s (200 k-points) on 4 vCPUs (Intel Xeon).", "r²SCAN single point with band energies, 2 runs (8 atoms, 48 k-points): 13 s (bands at 5 k-points) and 46 s (bands at 106 k-points) on 4 vCPUs (Intel Xeon).", "r²SCAN+SOC single point with band energies (8 atoms, 48 k-points, with a search for the band edges over many further k-points): 40 s on 16 vCPUs (Intel Xeon).", "Together these used 21 vCPU-minutes.", "Of these, the runs added for a study of the band edges with spin–orbit coupling (methods run: r²SCAN, r²SCAN+SOC) used 18 vCPU-minutes.", "A calculation may also rest on runs that weren't added for it."]}}